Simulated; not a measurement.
{"formula": "GdMo4C4", "space_group": "I4/m", "property": "Mössbauer parameters", "of": {"nucleus": "155Gd"}, "method": {"name": "r²SCAN", "program": "dft", "known_error": "In our tests its isomer shifts missed 17 measured ones by 0.02 mm/s on average, of a range of 0.7."}, "notes": ["The parameters are for atoms at rest. Velocities are for the γ ray of 86.5 keV. The coupling is eQVzz, for the ground level's tabulated quadrupole moment Q of +1270 mb (Stone, IAEA, INDC(NDS)-0833, 2021).", "The isomer shift is against a source in SmPd₃, from the density at the nucleus by a straight line that is fitted to the measured shifts of 17 sites. Thirteen of those sites are in closely related silicides, and none is in an oxide. In our tests on three metals, Vzz was 0.4 to 1.6 times the measured one.", "Spin–orbit coupling is left out, which can move the gradients at and beside Gd. In our tests it moved some heavy elements' by next to nothing, and Bi's in Bi₂Se₃ by over half.", "The gradients are those of the magnetic state, whose order, uneven filling of the orbitals or slight distortion can give a site a gradient or an asymmetry that the structure's symmetry forbids.", "The remaining notes are on the crystal's structure and ground state.", "r²SCAN can choose the wrong magnetic order in a metal."], "caution": "The crystal's structure or ground state is in some doubt; see the notes after the results.", "values": {"sites": {"Gd": {"isomer_shift_mm_per_s": 0.62, "quadrupole_coupling_mm_per_s": 2.63, "Vzz_1e21_V_per_m2": 5.97, "asymmetry": 0.01, "Vzz_axis": "along c"}}}, "structure": {"cell": {"a": 8.399, "c": 3.251}, "sites": [["Gd", "2a", 0, 0, 0], ["Mo", "8h", 0.1809, 0.37, 0], ["C", "8h", 0.2668, 0.5989, 0]], "relaxed_in": "r²SCAN", "starting_structure": "a guess, made by putting other elements into another crystal's structure, and relaxing or resizing it with learned potentials"}, "ground_state": {"method": "r²SCAN", "program": "dft", "energy_above_hull_meV_per_atom": 0, "magnetic_order": "antiferromagnetic", "kind_of_order_is_decided_in_this_method": false}, "notes_on_the_results": {"notes": ["No hyperfine field is given, since in our tests at Eu and Gd its contact part was 3 to 8 times the whole measured field.", "The remaining notes are on the crystal's structure and ground state.", "The magnetic order is undecided, since the lowest states are too close to rank with confidence."]}, "run_times": {"this_property": ["r²SCAN single point with electric field gradients, 2 runs (18 atoms, spin-polarised): 2.2 min (450 k-points) and 2.7 min (882 k-points) on 16 vCPUs (Intel Xeon)."]}}